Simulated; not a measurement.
{"formula": "YAu3Ga3", "space_group": "P2_1/m", "property": "plasma frequency and Fermi velocity", "method": {"name": "r²SCAN", "program": "The DFT code and BoltzTraP2 26.3.1", "known_error": "In our tests on 28 metals, its plasma frequencies missed the measured ones by 13% in the median and were mostly too high, most of all in the magnets Fe and FeSn, at 1.7 and 2.6 times the measured."}, "notes": ["BoltzTraP2 interpolated the bands from 1586 irreducible k-points. The sums over the Fermi surface are at 300 K, without spin–orbit coupling. The plasma frequency is Drude's, unscreened. All electrons are taken to have one mean free path λ, which isn't calculated. Correlations that make electrons heavier are left out."], "values": {"plasma_frequency_eV": 4.39, "rms_fermi_velocity_1e5_m_per_s": 6.05, "resistivity_times_mean_free_path_1e-16_ohm_m2": 16.9, "lowest_plasma_frequency_eV": 3.21, "highest_plasma_frequency_eV": 5.99, "resistivity_times_mean_free_path_along_best_axis_1e-16_ohm_m2": 9.27, "resistivity_times_mean_free_path_along_worst_axis_1e-16_ohm_m2": 32.3}, "structure": {"cell": {"a": 7.013, "b": 4.461, "c": 8.875, "beta": 107.64}, "sites": [["Y", "2e", 0.158, 0.25, 0.2934], ["Au", "2e", 0.0857, 0.25, 0.6203], ["Au", "2e", 0.6726, 0.25, 0.4373], ["Au", "2e", 0.741, 0.25, 0.9531], ["Ga", "2e", 0.1007, 0.25, 0.9131], ["Ga", "2e", 0.493, 0.25, 0.6626], ["Ga", "2e", 0.4981, 0.25, 0.1215]], "relaxed_in": "r²SCAN", "starting_structure": "a calculated one from the Alexandria database"}, "ground_state": {"method": "r²SCAN", "program": "dft", "energy_above_hull_meV_per_atom": 8, "magnetic_order": "none"}, "notes_on_the_results": {"notes": ["The plasma frequency is 5.99 eV along b, 3.40 at 4° from the normal to the ab plane and 3.21 at 4° from a, with a root mean square of 4.39. On their own k-mesh, these sums have 0.38 states per eV and atom at the Fermi level.", "The resistivity times λ is 9.27 × 10⁻¹⁶ Ω m² along b, 25.7 at 6° from c and 32.3 at 6° from the normal to the bc plane, with a harmonic mean of 16.9."]}, "run_times": {"this_property": ["r²SCAN single point with band energies, 8 runs (14 atoms, 180 k-points): from 16 s (bands at 84 k-points) to 54 s (bands at 793 k-points) on 16 vCPUs (AMD EPYC), summing to 5.1 min.", "BoltzTraP2, band interpolation and Boltzmann transport, 4 runs (14 atoms, 7 bands): from 8 s (84 irreducible k-points) to 16 s (1,586 irreducible k-points) on 4 vCPUs (Intel Xeon), summing to 41 s.", "Together these used 85 vCPU-minutes."]}}